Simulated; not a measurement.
{"formula": "TbRhO3", "space_group": "Pnma", "property": "elastic stiffness", "method": {"name": "r²SCAN, from the stresses under strains of about 1% with the atoms relaxed, at 0 K", "program": "our DFT code", "known_error": "In our tests of r²SCAN on semiconductors and insulators without moments, the bulk modulus was typically 6% from the measured one (167 crystals), and the shear modulus 4%, mostly too high (57)."}, "notes": ["The constants are the independent ones, in Voigt's notation, with x along a and y in the plane of a and b.", "The first three moduli are a polycrystal's, as Hill's means of Reuss's and Voigt's bounds, and they give the sound speeds and the Debye temperature. The hydrostatic bulk modulus is a single crystal's, in the limit of zero pressure. The minimum conductivity is Cahill's estimate of what vibrations alone would carry in the same solid fully disordered, at high temperature, and isn't the crystal's.", "An elastically stable crystal can still have unstable vibrations.", "With 4f held in the core, any softening from those electrons' order or their response to a strain is left out. In our tests on 19 such crystals of trivalent lanthanides, eight of them elements, the bulk modulus was typically 4% from the measured one.", "The remaining notes are on the crystal's structure and ground state.", "Tb is calculated as trivalent, with its 4f electrons held in the core, so their moment and levels are left out. Its PAW file is pslibrary's, regenerated with an added f projector that was set by agreement with VASP.", "Tb's filled 4f level can really lie above the anions' bands, and narrow the gap greatly.", "In our tests on compounds of Rh, Ir, Pd, Pt or Au with oxygen or a halogen, the gap in r²SCAN was typically 30 to 50% narrower than HSE06's, which may itself be too wide."], "values": {"bulk_modulus_GPa": 209, "shear_modulus_GPa": 78.1, "young_modulus_GPa": 208, "poisson_ratio": 0.33, "elastically_stable": true, "elastic_constants_GPa": {"C11": 376, "C12": 156, "C13": 201, "C22": 319, "C23": 126, "C33": 265, "C44": 44.7, "C55": 130, "C66": 87.4}, "density_g_per_cm3": 8.97, "hydrostatic_bulk_modulus_GPa": 204, "bulk_modulus_bounds_GPa": [204, 214], "shear_modulus_bounds_GPa": [72.0, 84.1], "universal_anisotropy_index": 0.89, "bulk_over_shear_modulus": 2.68, "young_moduli_along_x_y_z_GPa": [209, 243, 150], "linear_compressibilities_along_x_y_z_per_TPa": [0.57, 1.89, 2.44], "longitudinal_sound_speed_km_per_s": 5.91, "transverse_sound_speed_km_per_s": 2.95, "mean_sound_speed_km_per_s": 3.31, "debye_temperature_K": 437, "minimum_lattice_thermal_conductivity_W_per_m_K": 1.3}, "structure": {"cell": {"a": 5.774, "b": 7.596, "c": 5.228}, "sites": [["Tb", "4c", 0.0844, 0.25, 0.4696], ["Rh", "4a", 0, 0, 0], ["O", "4c", 0.4519, 0.25, 0.6298], ["O", "8d", 0.191, 0.5599, 0.6772]], "relaxed_in": "r²SCAN", "starting_structure": "a measured one from the Crystallography Open Database"}, "ground_state": {"method": "r²SCAN", "program": "our DFT code", "energy_above_hull_meV_per_atom": 0, "magnetic_order_without_4f_moments": "none"}, "run_times": {"this_property": ["Our DFT code, r²SCAN relaxation in a fixed cell for the elastic constants, 7 runs (20 atoms, 90 k-points): from 16 s (4 steps) to 20 s (5 steps) on 16 vCPUs (AMD EPYC), summing to 2.1 min."]}}